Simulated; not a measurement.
{"formula": "CeMnSi", "space_group": "P4/nmm", "property": "Bader charges", "method": {"name": "r²SCAN, with Bader's analysis of the density", "program": "our DFT code", "known_error": "In our tests on over 100 crystals, our DFT code's and VASP's mean charges of an element differed by 0.01 e in the median, and by about 0.3 e at most, in perchlorates, where our DFT code's match a calculation with all the electrons."}, "notes": ["A Bader charge is not an oxidation state: in a salt it's usually smaller, and in an alloy it also counts how the atoms share the space.", "Our own script averages the atoms' charges, and gives any maximum of the density on a bond between two like atoms of a non-metal or metalloid to those atoms.", "Electrons between the atoms, as in an electride, count as an atom's unless the density has a maximum there.", "The remaining notes are on the crystal's structure and ground state.", "r²SCAN leaves the 4f electron of trivalent Ce at the Fermi level, which can make an insulator a metal. A partly filled 4f shell has several states in r²SCAN, and a calculation can end in one that is up to 0.1 eV per atom above the lowest.", "r²SCAN can give a metal moments that are too large, or that the real one lacks, and can choose the wrong order.", "r²SCAN's large moments on Mn made several metals' volumes over 5% too large in our tests."], "caution": "The crystal's structure or ground state is in some doubt; see the notes after the results.", "values": {"mean_charges_e": {"Ce": 1.15, "Mn": 0.34, "Si": -1.49}, "mean_basin_volumes_Å3": {"Ce": 24.2, "Mn": 14.0, "Si": 24.8}}, "structure": {"origin_choice": 2, "cell": {"a": 4.144, "c": 7.336}, "sites": [["Ce", "2c", 0.25, 0.25, 0.3386], ["Mn", "2a", 0.75, 0.25, 0], ["Si", "2c", 0.25, 0.25, 0.7962]], "relaxed_in": "r²SCAN", "starting_structure": "a calculated one from the Materials Project"}, "ground_state": {"method": "r²SCAN", "program": "our DFT code", "energy_above_hull_meV_per_atom": 0, "magnetic_order": "antiferromagnetic"}, "notes_on_the_results": {"notes": ["The remaining notes are on the crystal's structure and ground state.", "Learned potentials relaxed some other structures of this formula and put them higher, and DFT didn't calculate them, so one may still be lower.", "In its magnetic order, a distortion strains the crystal by up to 0.8% and shifts atoms by up to 0.03 Å, which is averaged out in the structure that is given."]}, "run_times": {"this_property": ["Our DFT code, r²SCAN single point with Bader charges (12 atoms, 360 k-points, spin-polarised): 40 s on 16 vCPUs (AMD EPYC)."]}}